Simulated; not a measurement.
{"formula": "La2Pd4ZnSb3", "space_group": "P-4m2", "property": "Bader charges", "method": {"name": "r²SCAN, with Bader's analysis of the density", "program": "our DFT code", "known_error": "In our tests on over 100 crystals, our DFT code's and VASP's mean charges of an element differed by 0.01 e in the median, and by about 0.3 e at most, in perchlorates, where our DFT code's match a calculation with all the electrons."}, "notes": ["Sites are numbered by element in the order of the structure's list, and are given only where an element's atoms differ by 0.05 e or more.", "A Bader charge is not an oxidation state: in a salt it's usually smaller, and in an alloy it also counts how the atoms share the space.", "Our own script averages the atoms' charges, and gives any maximum of the density on a bond between two like atoms of a non-metal or metalloid to those atoms.", "Electrons between the atoms, as in an electride, count as an atom's unless the density has a maximum there.", "The values leave out spin–orbit coupling."], "values": {"mean_charges_e": {"La": 1.6, "Pd": -0.74, "Zn": 0.22, "Sb": -0.15}, "charges_of_unlike_sites_e": {"Pd1": -0.6, "Pd2": -0.59, "Pd3": -0.89, "Sb1": -0.07, "Sb2": -0.19}, "mean_basin_volumes_Å3": {"La": 23.0, "Pd": 21.2, "Zn": 15.8, "Sb": 24.0}}, "structure": {"cell": {"a": 4.535, "c": 10.639}, "sites": [["La", "2g", 0, 0.5, 0.2453], ["Pd", "1a", 0, 0, 0], ["Pd", "1b", 0.5, 0.5, 0], ["Pd", "2g", 0, 0.5, 0.6204], ["Zn", "1c", 0.5, 0.5, 0.5], ["Sb", "1d", 0, 0, 0.5], ["Sb", "2g", 0, 0.5, 0.8649]], "relaxed_in": "r²SCAN", "starting_structure": "a calculated one from the Alexandria database"}, "ground_state": {"method": "r²SCAN", "program": "our DFT code", "energy_above_hull_meV_per_atom": 28, "magnetic_order": "none"}, "run_times": {"this_property": ["Our DFT code, r²SCAN single point with Bader charges (10 atoms, 384 k-points): 46 s on 4 vCPUs (AMD EPYC)."]}}